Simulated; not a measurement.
{"formula": "Ta2AlC", "space_group": "P6_3/mmc", "property": "relaxed structure and ground state", "method": {"name": "r²SCAN0", "program": "dft", "in_general": "The crystal is relaxed with density functional theory in a plane-wave PAW code, using r²SCAN0, a hybrid of r²SCAN with a quarter of exact exchange, with spin. DFT starts from a learned potential's guess (PET-MAD or PET-OMat) where that lies near the starting structure, and from the starting structure too where the guess goes far. A few collinear magnetic orders are tried wherever a moment survives, and the relaxation keeps the starting symmetry unless such an order lowers it. All this is at 0 K, for perfectly ordered crystals, without zero-point energy, spin–orbit coupling, a Hubbard U or long-range dispersion forces. Here r²SCAN relaxes each crystal first and searches its magnetic orders. r²SCAN0 then relaxes it again on a coarser k-mesh, and its energy is corrected to the usual mesh by the change that r²SCAN shows between the two. In HSE06, where we tested it, that leaves an error of about 2 meV per atom in an insulator, and up to 20 in a metal. Where both functionals give a crystal no moments and a gap of over 0.15 eV, and r²SCAN shows that the coarser mesh displaces its structure, that is corrected in the same way."}, "notes": ["r²SCAN0 began from r²SCAN's result, and ran on a coarser k-mesh. Its energy is corrected to the usual mesh by the change that r²SCAN shows between the two, which in a metal leaves it uncertain by 5 to 20 meV per atom."], "structure": {"cell": {"a": 3.07, "c": 13.847}, "sites": [["Ta", "4f", "1/3", "2/3", 0.5897], ["Al", "2c", "1/3", "2/3", 0.25], ["C", "2a", 0, 0, 0]], "relaxed_in": "r²SCAN0", "starting_structure": "a calculated one from the Materials Project", "before_relaxation": {"space_group": "P6_3/mmc", "cell": {"a": 3.08, "c": 13.933}, "sites": [["Ta", "4f", "1/3", "2/3", 0.5899], ["Al", "2c", "1/3", "2/3", 0.25], ["C", "2a", 0, 0, 0]]}}, "values": {"volume_Å3_per_atom": 14.13, "density_g_per_cm3": 11.78, "formation_energy_eV_per_atom": -0.687, "band_gap_eV": 0.0, "magnetic_order": "none"}, "notes_on_the_results": {"notes": ["Relaxed Ta₂AlC: space group P6_3/mmc, 8 atoms in the primitive cell, 14.13 Å³ per atom, 11.78 g/cm³", "Neighbours: Ta has 3 C at 2.16 Å, 3 Al at 2.84 Å and 9 Ta (3 at 3.05 and 6 at 3.07 Å). Al has 6 Ta at 2.84 Å and 6 Al at 3.07 Å [anticuboctahedron]. C has 6 Ta at 2.16 Å [CTa₆ octahedron].", "Formation energy: −0.687 eV per atom, from bcc Ta (space group Im-3m), fcc Al (space group Fm-3m) and graphite (space group P6_3/mmc).", "Magnetism: no moments. No lower state with moments came from a search in r²SCAN, or from a start with high spins in r²SCAN0.", "r²SCAN had relaxed the crystal to 14.26 Å³ per atom.", "Band gap (r²SCAN0): none, so it is a metal."]}, "run_times": {"this_calculation": ["r²SCAN single point, 7 runs (8 atoms): from 3 s (128 k-points, spin-polarised) to 11 s (432 k-points, spin-polarised, light settings) on 4 vCPUs, summing to 39 s.", "r²SCAN relaxation, 2 runs (8 atoms): 10 s (432 k-points, 5 steps) and 12 s (1,024 k-points, 4 steps) on 4 vCPUs.", "r²SCAN0 single point, 3 runs (8 atoms, 128 k-points): from 18 s to 80 s (spin-polarised) on 16 vCPUs (AMD EPYC), summing to 2.3 min.", "r²SCAN0 relaxation (8 atoms, 128 k-points, 6 steps): 67 s on 16 vCPUs (AMD EPYC).", "Together these used 59 vCPU-minutes."]}}